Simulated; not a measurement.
{"formula": "AgMgGe2O6", "space_group": "C2/c", "property": "relaxed structure and formation energy", "method": {"name": "r²SCAN", "program": "dft", "known_error": "On oxides and halides in our tests, it missed measured formation enthalpies by 0.07 eV per atom and volumes by 1% on average. Its competing phases and elements may have used any of our builds. Put on one zero, their energies agreed within 0.13 meV per atom in nine of ten, but about one magnetic run in fifty ended in another state."}, "notes": ["A learned potential took the relaxation's first steps, and DFT finished it. No distortion of lower symmetry was looked for, except any that an order of spins or orbitals brings, so the crystal may be unstable against one.", "The hull is built from a list of measured and predicted phases of these elements, in the same method. Most of those were relaxed by a learned potential and then loosely by DFT, which in a few left the potential's cell as it was.", "In our tests the cohesive energies of 22 transition metals missed by 0.4 eV per atom on average, and a compound carries its elements' errors in proportion.", "A label such as O1 counts that element's sites, in the structure's order.", "The formation energy is relative to fcc Ag, hcp Mg, diamond Ge and O₂ molecules.", "Our list of phases has no other structure of this formula, so none was compared.", "Its gap is called direct or indirect in the zone of the magnetic cell, which is twice as large as the crystal's primitive cell and folds its bands.", "r²SCAN can choose the wrong magnetic order, or give one to a crystal that really has none."], "caution": "Some of these results are doubtful; see the notes after them.", "structure": {"cell": {"a": 9.822, "b": 9.718, "c": 5.148, "beta": 101.56}, "sites": [["Ag", "4e", 0, 0.0961, 0.25], ["Mg", "4e", 0, 0.7248, 0.25], ["Ge", "8f", 0.1983, 0.4093, 0.2954], ["O", "8f", 0.1141, 0.279, 0.1097], ["O", "8f", 0.1203, 0.1099, 0.6416], ["O", "8f", 0.1485, 0.4336, 0.6102]], "relaxed_in": "r²SCAN", "before_relaxation": {"source": "a calculated one from the Alexandria database", "space_group": "C2/c", "cell": {"a": 9.997, "b": 9.897, "c": 5.226, "beta": 102.05}, "sites": [["Ag", "4e", 0, 0.0975, 0.25], ["Mg", "4e", 0, 0.7268, 0.25], ["Ge", "8f", 0.199, 0.4099, 0.2923], ["O", "8f", 0.1137, 0.2804, 0.1086], ["O", "8f", 0.1201, 0.1101, 0.6449], ["O", "8f", 0.1501, 0.434, 0.606]]}}, "values": {"formation_energy_eV_per_atom": -1.667, "energy_above_hull_meV_per_atom": 85, "cohesive_energy_eV_per_atom": 4.61, "band_gap_eV": 0.66, "gap_is_direct": false, "least_direct_gap_eV": 0.68, "density_g_per_cm3": 5.15, "volume_Å3_per_atom": 12.04, "magnetic_order": "antiferromagnetic", "kind_of_order_is_decided_in_this_method": true, "net_moment_μB_per_formula_unit": 0.0, "dimensions_of_bonding": 3, "is_polar": false, "nearest_neighbours_Å": {"Ge–O": 1.7, "Mg–O": 1.96, "Ag–O": 2.13}, "neighbours": {"Ag": "6 O (2 at 2.13, 2 at 2.29 and 2 at 2.44 Å) [AgO₆ octahedron, uneven bonds, angles 70 to 106°]", "Mg": "6 O (2 at 1.96, 2 at 2.13 and 2 at 2.33 Å) [MgO₆ octahedron, uneven bonds, angles 82 to 97°]", "Ge": "4 O at 1.70 to 1.81 Å [GeO₄ tetrahedron, angles 106 to 115°]", "O1": "1 Ge at 1.70 Å, 1 Mg at 1.96 Å and 1 Ag at 2.29 Å", "O2": "1 Ge at 1.76 Å, 2 Ag at 2.13 and 2.44 Å and 1 Mg at 2.13 Å", "O3": "2 Ge at 1.80 and 1.81 Å (119° apart) and 1 Mg at 2.33 Å"}, "shortest_distances_of_other_pairs_Å": {"Ag–Mg": 3.11, "Ge–Ge": 3.12, "Ag–Ag": 3.18, "Mg–Ge": 3.34, "Ag–Ge": 3.39}, "lowest_mixture_of_other_formulas": [{"formula": "MgGeO3", "space_group": "C2/c", "share_of_atoms": 0.5, "formation_energy_eV_per_atom": -2.351, "structure_is_from": "the Materials Project"}, {"formula": "GeO2", "space_group": "P4_2/mnm", "share_of_atoms": 0.3, "formation_energy_eV_per_atom": -1.818, "structure_is_from": "the Materials Project"}, {"formula": "AgO", "space_group": "P2_1/c", "share_of_atoms": 0.2, "formation_energy_eV_per_atom": -0.156, "structure_is_from": "the Materials Project"}], "energy_above_that_mixture_meV_per_atom": 85}, "notes_on_the_results": {"notes": ["In a separate calculation of its elastic constants at 0 K, a strain lowered the structure's energy, so it came out mechanically unstable. These values are for it undistorted.", "Through its 6 O, Ag shares edges with 2 Ag and 3 Mg, and corners with 6 Ge. Through its 6 O, Mg shares edges with 3 Ag, and corners with 8 Ge. Through its 4 O, Ge shares corners with 3 Ag, 4 Mg and 2 Ge (Ge–O–Ge 119°).", "Without a U, the gap in r²SCAN of a compound with moments on an open d shell can be several times too narrow."]}, "run_times": {"relaxation_and_ground_state": ["The learned potential PET-MAD, first guess at the structure, which DFT may not use (20 atoms): 14 s on 4 vCPUs (AMD EPYC).", "r²SCAN single point, 2 runs (20 atoms): 11 s (75 k-points, light settings) and 18 s (40 k-points, spin-polarised) on 4 vCPUs (AMD EPYC).", "r²SCAN single point, 19 runs (spin-polarised): from 8 s (20 atoms, 75 k-points, light settings) to 26 s (40 atoms, 80 k-points) on 16 vCPUs (AMD EPYC), summing to 4.5 min.", "r²SCAN relaxation, 2 runs (spin-polarised): 20 s (20 atoms, 75 k-points, 8 steps) and 40 s (40 atoms, 80 k-points, 4 steps) on 16 vCPUs (AMD EPYC).", "r²SCAN single point with band energies, 3 runs (40 atoms, 80 k-points, spin-polarised): from 30 s (bands at 20 k-points) to 79 s (bands at 119 k-points) on 16 vCPUs (AMD EPYC), summing to 2.4 min.", "Together these used 2.2 vCPU-hours."]}}